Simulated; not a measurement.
{"formula": "BiAlAsO6", "space_group": "P-31c", "property": "Seebeck coefficient against doping and temperature", "of": {"carriers": "electrons"}, "method": {"name": "Boltzmann equation at a constant relaxation time, on HSE06's bands with spin–orbit coupling, as our own script fitted them to its levels and r²SCAN's", "program": "The DFT code and BoltzTraP2 26.3.1", "known_error": "In our tests on five undoped semimetals at 300 K, it had the wrong sign in two, and missed the measured coefficients by 8 to 79 μV/K, while it gave another, Fe₂VAl, a false gap of about 1 eV. In later tests with the DFT code on ScAs and WSi₂, whose bands overlap by over 1 eV, it had the right signs, and missed their small coefficients by up to 7 μV/K. Our only test on a doped crystal whose bands overlap by over 0.1 eV in r²SCAN was Cu₃SbSe₄, which is really a semiconductor, and there it missed measured coefficients by up to 370 μV/K."}, "notes": ["BoltzTraP2 interpolated the bands from 729 k-points that symmetry leaves distinct, and misses further points near the edges by about 9 meV.", "Each mass is that of one parabolic band with as many electrons and the same conductivity or Seebeck coefficient. Those are of the electrons alone, and count the undoped crystal's own among them.", "The values without an axis are for grains of all orientations side by side.", "While one sign of carrier conducts, the coefficient depends on how the relaxation time changes with energy, and not on its length. The second set of values has scattering in proportion to the density of states, which in doped crystals missed measurements by more, nearly always falling short, and sometimes had the wrong sign. Among undoped semimetals it had the measured sign in CoSi, NbP, NbAs, TaAs and ScAs, but on r²SCAN's bands not in Fe₂VAl.", "Doping only moves the Fermi level in the static crystal's bands, which is crude at 10²¹ per cm³. Phonon drag and polarons are left out, and whether the crystal can be so doped or so heated isn't calculated."], "caution": "Some of these results are doubtful; see the notes after them.", "structure": {"cell": {"a": 4.932, "c": 9.418}, "sites": [["Bi", "2b", 0, 0, 0], ["Al", "2c", "1/3", "2/3", 0.25], ["As", "2d", "2/3", "1/3", 0.25], ["O", "12i", 0.0086, 0.3755, 0.6428]], "relaxed_in": "r²SCAN", "starting_structure": "a calculated one from the Alexandria database"}, "values": {"net_doping_per_cm3": [1e+18, 1e+19, 1e+20, 1e+21], "seebeck_coefficient_microvolt_per_K": {"300 K": [4, 4, -1, -33], "600 K": [4, 4, 2, -15], "900 K": [9, 9, 8, 1]}, "seebeck_coefficient_with_scattering_by_density_of_states_microvolt_per_K": {"300 K": [7, 7, 3, -30], "600 K": [9, 8, 6, -14], "900 K": [20, 20, 18, 6]}, "seebeck_coefficient_by_axis_microvolt_per_K": {"a": {"300 K": [0, 0, -6, -39], "600 K": [2, 1, -1, -21], "900 K": [8, 8, 7, -2]}, "c": {"300 K": [8, 7, 4, -27], "600 K": [7, 7, 5, -10], "900 K": [11, 11, 10, 5]}}, "conductivity_over_relaxation_time_1e18_per_ohm_m_s": {"300 K": [120, 120, 120, 140], "600 K": [150, 150, 150, 150], "900 K": [160, 160, 160, 160]}, "conductivity_over_relaxation_time_by_axis_1e18_per_ohm_m_s": {"a": {"300 K": [86, 86, 86, 110], "600 K": [110, 110, 110, 120], "900 K": [120, 120, 120, 120]}, "c": {"300 K": [190, 190, 190, 210], "600 K": [220, 220, 220, 230], "900 K": [240, 240, 240, 240]}}, "undoped_seebeck_coefficient_microvolt_per_K": {"300 K": 4, "600 K": 4, "900 K": 9}, "undoped_seebeck_coefficient_with_scattering_by_density_of_states_microvolt_per_K": {"300 K": 7, "600 K": 9, "900 K": 20}, "undoped_seebeck_coefficient_by_axis_microvolt_per_K": {"a": {"300 K": 0, "600 K": 2, "900 K": 8}, "c": {"300 K": 8, "600 K": 7, "900 K": 11}}, "undoped_conductivity_over_relaxation_time_1e18_per_ohm_m_s": {"300 K": 120, "600 K": 150, "900 K": 160}, "undoped_conductivity_over_relaxation_time_by_axis_1e18_per_ohm_m_s": {"a": {"300 K": 86, "600 K": 110, "900 K": 120}, "c": {"300 K": 190, "600 K": 220, "900 K": 240}}, "undoped_carriers_of_each_sign_per_cm3": {"300 K": 4.4e+20, "600 K": 6.9e+20, "900 K": 9.6e+20}, "fermi_level_above_the_conduction_band_bottom_eV": {"300 K": [0.3, 0.3, 0.31, 0.36], "600 K": [0.3, 0.3, 0.31, 0.36], "900 K": [0.3, 0.3, 0.31, 0.36]}, "conductivity_mass_in_electron_masses": {"300 K": [0.19, 0.19, 0.19, 0.24], "600 K": [0.25, 0.25, 0.25, 0.3], "900 K": [0.33, 0.33, 0.33, 0.39]}, "seebeck_mass_in_electron_masses": {"300 K": [2.0, 2.0, 2.0, 2.2], "600 K": [1.7, 1.7, 1.7, 1.5], "900 K": [1.4, 1.4, 1.4, 1.2]}, "highest_power_factor_over_relaxation_time_1e10_W_per_m_K2_s": {"300 K": 16, "600 K": 3.6}, "doping_at_that_power_factor_per_cm3": {"300 K": 1e+21, "600 K": 1e+21}, "seebeck_coefficient_at_that_power_factor_microvolt_per_K": {"300 K": -33, "600 K": -15}, "overlap_of_these_bands_eV": 0.36}, "ground_state": {"method": "r²SCAN", "program": "dft", "energy_above_hull_meV_per_atom": 74, "magnetic_order": "none"}, "notes_on_the_results": {"notes": ["The bands are r²SCAN's, corrected by a fit to HSE06's own levels at 38 k-points. Near the edges the fit misses a point that is left out of it by about 4 meV, on average.", "The bands have an overlap of 0.36 eV, against an overlap of 0.31 eV in r²SCAN with spin–orbit coupling. A narrow gap or an overlap can change much with the method, and these results with it.", "Within 0.3 eV of their bottom, the conduction bands have minima at A (one valley), at L (3 valleys, 0.20 eV higher), at a point near k = (0.18, 0.17, 0.17) (6 valleys, 0.24 eV higher) and at a point near k = (0.67, −0.33, 0.17) (2 valleys, 0.29 eV higher). Here k is in the reciprocal axes of the conventional cell. Valleys with a barrier of under 15 meV between them count as one.", "If the real crystal has a gap, even HSE06 may leave it too narrow or closed, since the structure was relaxed without one, which can move the bonds that set it.", "The undoped crystal's own electrons and holes change the coefficient by 10 μV/K or more up to 10²¹ per cm³ at 300 K, up to 10²¹ at 600 K and up to 10²¹ at 900 K, and the second set's often at heavier doping and lower temperature too. Those values, of which some even have their sign reversed, hang on the overlap, and on giving electrons and holes the same relaxation time.", "The undoped values hang on the overlap, and the coefficient above all on the assumption that electrons and holes have the same relaxation time.", "The highest power factor is sought among the dopings of 10¹⁷ to 10²¹ per cm³ that give the coefficient the carriers' own sign, and leave the Fermi level within 0.5 eV of the overlap. At 300 and 600 K it is still rising at one of those limits. At 900 K there is no such doping. At 300 and 600 K its coefficient is under 100 μV/K in size, so the carriers' own conduction of heat would leave a poor thermoelectric.", "The remaining notes are on the crystal's structure and ground state.", "By the formula's charges, its Bi has a partly filled s shell, so in the real crystal those ions may split into two valences and open a gap. In our tests BaBiO₃, SrBiO₃ and BiO₂ were metals with one Bi site, but had gaps in lower forms with two."]}, "run_times": {"this_property": ["r²SCAN+SOC single point with band energies, 12 runs (18 atoms, 324 k-points): from 11 s (bands at 8 k-points) to 92 s (bands at 87 k-points) on 16 vCPUs, summing to 9.9 min.", "Gaussian-process model of a hybrid's correction to the bands, 3 runs: 1 s each on 4 vCPUs (AMD EPYC), summing to 3 s.", "HSE06+SOC single point with band energies, 3 runs (18 atoms, 32 k-points, light settings): from 72 s to 3.8 min (both of those: bands at 9 k-points) on 16 vCPUs, summing to 8.1 min.", "BoltzTraP2, band interpolation and Boltzmann transport (18 atoms, 6 bands, 729 irreducible k-points): 19 s on 4 vCPUs (AMD EPYC).", "BoltzTraP2, band interpolation and search for valleys (18 atoms, 6 bands, 729 irreducible k-points): 17 s on 4 vCPUs (AMD EPYC).", "Together these used 4.8 vCPU-hours."]}}